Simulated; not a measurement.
{"formula": "CsGa3S5", "space_group": "P2_1/c", "property": "refractive index and optical absorption", "method": {"name": "r²SCAN+rVV10 by independent particles, moved to HSE06's gap, without excitons, local fields, phonons or spin–orbit coupling", "program": "dft", "known_error": "In our tests on 54 crystals with direct gaps over 1.2 eV, it missed the refractive index measured below the gap by 3% on average, while Abbe numbers were about a quarter too high, and absorption near the edge was often only half the measured."}, "notes": ["The remaining notes are on the crystal's structure and ground state.", "The gap in r²SCAN+rVV10 is typically 20 to 30% too narrow, by our tests."], "structure": {"cell": {"a": 10.623, "b": 12.724, "c": 6.922, "beta": 91.06}, "sites": [["Cs", "4e", 0.1399, 0.0796, 0.3677], ["Ga", "4e", 0.1646, 0.7001, 0.4846], ["Ga", "4e", 0.3687, 0.038, 0.897], ["Ga", "4e", 0.4843, 0.724, 0.262], ["S", "4e", 0.0588, 0.6996, 0.7653], ["S", "4e", 0.1786, 0.534, 0.3713], ["S", "4e", 0.3344, 0.1908, 0.7479], ["S", "4e", 0.3572, 0.7089, 0.9936], ["S", "4e", 0.4543, 0.0505, 0.2118]], "relaxed_in": "r²SCAN+rVV10", "starting_structure": "a calculated one from the Materials Project"}, "values": {"refractive_index_at_long_wavelengths": 2.13, "electronic_permittivity": 4.56, "refractive_index_at_589_nm": 2.21, "refractive_index_at_589_nm_by_polarisation": {"at 13° from c": 2.18, "along b": 2.21, "at 14° from a": 2.24}, "birefringence_at_long_wavelengths": 0.056, "birefringence_at_589_nm": 0.06, "abbe_number": 21, "onset_of_direct_absorption_at_1_per_μm_eV": 4.23, "onset_above_band_gap_eV": 0.21, "onset_of_direct_absorption_at_10_per_μm_eV": 4.5, "direct_absorption_at_589_nm_per_μm": 0, "efficiency_of_an_ideal_solar_cell_0.5_μm_thick_by_direct_absorption_percent": 0.0}, "ground_state": {"method": "r²SCAN+rVV10", "program": "dft", "energy_above_hull_meV_per_atom": 0, "magnetic_order": "none"}, "notes_on_the_results": {"notes": ["Every transition is moved up by 0.68 eV, which makes the least direct gap 4.02 eV, as in HSE06. That is also its band gap, to within 0.02 eV.", "The transition across r²SCAN+rVV10's least direct gap, at Γ, is forbidden or nearly so: its Kane energy 2|p|²/m is under 0.01 eV. The first transition at that point whose mean Kane energy is 1 eV or more lies 0.16 eV higher.", "Some polarisation reaches 1 per μm at 4.19 eV, and at 4.35 eV all of them do, a spread of 0.15 eV. The first polarisation lies along b and the last at 16° from a, 90° apart.", "Up to 11 eV, the mean ε₂, smoothed by 0.1 eV, has peaks of 7.5 at 6.4 eV and 8.0 at 7.7 eV.", "The onsets share the error of HSE06's gap. In our tests on crystals other than halides to which it gave 4 to 6 eV, HSE06 missed 14 measured band gaps by 0.4 eV on average, nearly always too narrow, and 28 edges of absorption by as much, either way."]}, "run_times": {"this_property": ["HSE06 single point with band energies (36 atoms, 6 k-points, bands at 6 k-points): 28 s on 32 vCPUs (AMD EPYC).", "r²SCAN+rVV10 single point with independent-particle optics (36 atoms, 24 k-points, 324 bands, k·p interpolation between the k-points): 1.8 min on 16 vCPUs (AMD EPYC).", "r²SCAN+rVV10 single point with independent-particle optics (36 atoms, 24 k-points, 1 k-point for the optics, 73 empty bands): 55 s on 16 vCPUs (AMD EPYC).", "Together these used 58 vCPU-minutes."]}}